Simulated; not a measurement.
{"formula": "LiTaO3", "space_group": "Pnma", "property": "orbital make-up of the electronic states", "method": {"name": "r²SCAN, with Löwdin's projections of the states", "program": "our DFT code", "known_error": "In our tests on 61 crystals, our DFT code and VASP agreed within 0.05 eV on a centre and 1 point on a share nine times in ten, but another choice of orbitals often changes a share by 10 to 60% of itself, and typically moves a centre by 0.1 eV, or by 0.3 for an early metal's d and 0.7 for a metal's p."}, "notes": ["Our DFT code projects the states on free atoms' orbitals, made orthogonal by Löwdin's method, and our own script averages over energy, so counts and shares are approximate.", "A shell's centre is the mean energy of the middle 80% of its filled states, over all its element's atoms, and its marks are the means around their 10% and 90% points. Its count includes its share of the bonds, so a formally empty shell has one too.", "What a shell has below the lowest energy that is counted, as in the 2s bands of N, O and F, is left out, so its count can be short.", "Energies are from the valence-band top, and states are counted down to −12 eV. A shell may have gaps between its marks, so its centre is a mean and needn't be a level. Weight in a distant band can pull a mark far out, and the centre too.", "The shares of the highest filled and the lowest empty state are means over any states that are degenerate with them. Those within 0.3 eV can differ, since a flatter band nearby can outweigh that state.", "The rest of the states lies in shells that aren't named, such as most elements' outer s, or in no orbital, as between the atoms. Most metals' empty p shells aren't projected on, so their neighbours' counts and shares take in part of that weight.", "These states are calculated without spin–orbit coupling, which would split Ta 5d.", "The remaining notes are on the crystal's structure and ground state.", "In a wide-gap oxide of Ti, V, Nb, Ta, Mo or W, the gap in r²SCAN is typically 0 to 15% below the measured edge of absorption, by our tests."], "structure": {"cell": {"a": 5.076, "b": 8.498, "c": 4.701}, "sites": [["Li", "4a", 0, 0, 0], ["Ta", "4c", 0.0565, 0.25, 0.4431], ["O", "4c", 0.3918, 0.25, 0.6924], ["O", "8d", 0.2022, 0.6023, 0.7068]], "relaxed_in": "r²SCAN", "starting_structure": "a calculated one from the Materials Project"}, "values": {"filled_shells": {"Ta 5d": {"electrons_per_atom": 2.3, "centre_eV": -4.03, "lower_mark_eV": -5.3, "upper_mark_eV": -1.9}, "O 2p": {"electrons_per_atom": 5.0, "centre_eV": -2.58, "lower_mark_eV": -4.9, "upper_mark_eV": -0.7}}, "shares_within_0.3_eV_of_the_valence_band_top_percent": {"O 2p": 96, "Ta 5d": 2, "the rest": 2}, "shares_within_0.3_eV_of_the_conduction_band_bottom_percent": {"Ta 5d": 71, "O 2p": 10, "the rest": 19}, "shares_of_the_highest_filled_state_percent": {"O 2p": 98, "Ta 5d": 1, "the rest": 1}, "shares_of_the_lowest_empty_state_percent": {"Ta 5d": 70, "O 2p": 9, "the rest": 21}}, "ground_state": {"method": "r²SCAN", "program": "our DFT code", "energy_above_hull_meV_per_atom": 111, "magnetic_order": "none"}, "notes_on_the_results": {"notes": ["The remaining notes are on the crystal's structure and ground state.", "The crystal lies 111 meV per atom above another structure of this formula, a measured one (COD 2101846) in space group R3c."]}, "run_times": {"this_property": ["Our DFT code, r²SCAN single point with density of states (20 atoms, 90 k-points, 924-point k-mesh for the density of states): 16 s on 16 vCPUs (AMD EPYC)."]}}